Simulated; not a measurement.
{"series": "Knocking Hf, kicked with one shared ligand, off amorphous HfO₂ with 6.7 OH per nm², along the normal, after a modification (6 in the cell, or 5.0 per nm²)", "what_changes": "the modifier, and with it the site", "about": "These values are gathered from the members' own records, and the series may have further members that aren't given here. A pair of members is compared in the methods that have both. The methods disagree on it if two put it in opposite orders, each by more than any stated margin, and it's otherwise too close to tell if one is within that margin. Signs are counted likewise. A percentage is null where the mean size is within the margin. Agreement between methods doesn't show that they're right.", "quantities": [{"quantity": "the least kick that takes it off, in eV", "methods_and_checks": ["Molecular dynamics in r²SCAN in VASP, on few k-points, with each threshold found to within 3%. Where surfaces are compared, each has one site, chosen for its few bonds to the host, and beside a foreign atom if any is. It needn't be the easiest site. A group's atoms all get the same velocity, and the threshold for a recoil of just one of them could be quite different. A sample was searched again in other functionals. Three thresholds in r²SCAN were checked against electron-beam damage. A threshold's largest part is the energy to free an atom, which was checked by 24 elements' cohesive energies, without zero-point or spin–orbit terms. In r²SCAN those are a mean of 0.36 eV (6%) off, and the differences between elements 0.51 eV (25%), of which 94% have the right sign. The three thresholds meet the marks that were set beforehand, and those differences miss theirs, of 20%. Neither check has a surface of this sort, so it's unchecked."], "members": [{"member": "OH replaced by Br: HfBr from atom 82, with 7 bonds to Br, Hf and O", "note": "HfBr₂O leaves. It probably has to squeeze past another atom. Its own record lists doubts.", "r²SCAN": 22.7}, {"member": "OH replaced by Cl: HfCl from atom 80, with 7 bonds to Cl, Hf and O", "note": "HfCl₃(OH) leaves. Its own record lists doubts.", "r²SCAN": 12.7}, {"member": "OH replaced by F: HfF from atom 72, with 6 bonds to Hf and O", "note": "HfF₂O leaves. Its own record lists doubts.", "r²SCAN": 26.0}]}, {"quantity": "the frozen removal energy, in eV", "methods_and_checks": ["In VASP, on few k-points. The energy to take the kicked atoms far away with every atom frozen, theirs and the slab's, as single points on the r²SCAN structure. The slab and the free atoms are each neutral, and each the lowest that a few starting spins led to. The other methods start from r²SCAN's electronic states, and only rVV10 has long-range dispersion. Nothing relaxes, so it's more than a desorption energy. It can't be measured."], "members": [{"member": "OH replaced by Br: HfBr from atom 82, with 7 bonds to Br, Hf and O", "note": "Its own record lists doubts.", "r²SCAN": 20.04, "r²SCAN+rVV10": 20.57, "PBEsol": 19.85, "RPBE": 17.27, "HSE06": 20.16}, {"member": "OH replaced by Cl: HfCl from atom 80, with 7 bonds to Cl, Hf and O", "note": "Its own record lists doubts.", "r²SCAN": 20.57, "r²SCAN+rVV10": 21.04, "PBEsol": 20.43, "RPBE": 17.79, "HSE06": 20.71}, {"member": "OH replaced by F: HfF from atom 72, with 6 bonds to Hf and O", "note": "Its own record lists doubts.", "r²SCAN": 19.92, "r²SCAN+rVV10": 20.34, "PBEsol": 19.69, "RPBE": 17.26, "HSE06": 19.84}], "agreement": {"margin": 0.1, "all methods": {"on_each_member's_sign": {"agree": 3, "disagree": 0}, "on_each_pair's_order": {"agree": 2, "disagree": 0, "too_close_to_tell": 1}}, "r²SCAN+rVV10 against r²SCAN": {"on_each_member's_sign": {"agree": 3, "disagree": 0}, "on_each_pair's_order": {"agree": 3, "disagree": 0}, "mean_difference": 0.473, "mean_absolute_difference_as_percent_of_the_mean_size": 2.3, "mean_absolute_difference_in_changes_between_members_as_percent_of_their_mean_size": 16.9}, "PBEsol against r²SCAN": {"on_each_member's_sign": {"agree": 3, "disagree": 0}, "on_each_pair's_order": {"agree": 3, "disagree": 0}, "mean_difference": -0.187, "mean_absolute_difference_as_percent_of_the_mean_size": 0.9, "mean_absolute_difference_in_changes_between_members_as_percent_of_their_mean_size": 13.8}, "RPBE against r²SCAN": {"on_each_member's_sign": {"agree": 3, "disagree": 0}, "on_each_pair's_order": {"agree": 2, "disagree": 0, "too_close_to_tell": 1}, "mean_difference": -2.74, "mean_absolute_difference_as_percent_of_the_mean_size": 13.6, "mean_absolute_difference_in_changes_between_members_as_percent_of_their_mean_size": 18.5}, "HSE06 against r²SCAN": {"on_each_member's_sign": {"agree": 3, "disagree": 0}, "on_each_pair's_order": {"agree": 3, "disagree": 0}, "mean_difference": 0.06, "mean_absolute_difference_as_percent_of_the_mean_size": 0.6, "mean_absolute_difference_in_changes_between_members_as_percent_of_their_mean_size": 33.8}}}]}